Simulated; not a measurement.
{"formula": "Pd9Cu2In", "space_group": "P4/mmm", "property": "orbital make-up of the electronic states", "method": {"name": "r²SCAN, with Löwdin's projections of the states", "program": "our DFT code", "known_error": "In our tests on 61 crystals, our DFT code and VASP agreed within 0.05 eV on a centre and 1 point on a share nine times in ten, but another choice of orbitals often changes a share by 10 to 60% of itself, and typically moves a centre by 0.1 eV, or by 0.3 for an early metal's d and 0.7 for a metal's p."}, "notes": ["Our DFT code projects the states on free atoms' orbitals, made orthogonal by Löwdin's method, and our own script averages over energy, so counts and shares are approximate.", "A shell's centre is the mean energy of the middle 80% of its filled states, over all its element's atoms, and its marks are the means around their 10% and 90% points. Its count includes its share of the bonds, so a formally empty shell has one too.", "Energies are from the Fermi level, and states are counted down to −12 eV, or −17 for In 5s and In 5p. A shell may have gaps between its marks, so its centre is a mean and needn't be a level. Weight in a distant band can pull a mark far out, and the centre too.", "Densities of states are of both spins, and are converged to about 5%, except beside narrow peaks and in dips. Those at the Fermi level are averaged over about 0.1 eV, so beside a steep edge they take in its tail.", "The rest of the states lies in shells that aren't named, such as most elements' outer s, or in no orbital, as between the atoms. Most metals' empty p shells aren't projected on, so their neighbours' counts and shares take in part of that weight.", "These states are calculated without spin–orbit coupling, which would split In 5p."], "structure": {"cell": {"a": 3.911, "c": 11.565}, "sites": [["Pd", "1a", 0, 0, 0], ["Pd", "2e", 0, 0.5, 0.5], ["Pd", "2g", 0, 0, 0.339], ["Pd", "4i", 0, 0.5, 0.1768], ["Cu", "2h", 0.5, 0.5, 0.3387], ["In", "1c", 0.5, 0.5, 0]], "relaxed_in": "r²SCAN", "starting_structure": "a calculated one from the Alexandria database"}, "values": {"filled_shells": {"Pd 4d": {"electrons_per_atom": 9.3, "centre_eV": -2.62, "lower_mark_eV": -4.6, "upper_mark_eV": -0.7}, "Cu 3d": {"electrons_per_atom": 9.8, "centre_eV": -2.09, "lower_mark_eV": -3.7, "upper_mark_eV": -0.8}, "In 5s": {"electrons_per_atom": 1.1, "centre_eV": -6.3, "lower_mark_eV": -8.0, "upper_mark_eV": -1.2}, "In 5p": {"electrons_per_atom": 1.9, "centre_eV": -3.73, "lower_mark_eV": -5.8, "upper_mark_eV": -1.2}}, "states_at_the_fermi_level_per_eV_per_atom": 0.89, "mean_states_per_eV_per_atom_in_ranges_from_the_fermi_level": {"−1.5 to 0 eV": 1.69, "−0.3 to 0 eV": 1.04, "0 to 0.3 eV": 0.68, "0 to 1.5 eV": 0.36}, "shares_at_the_fermi_level_percent": {"Pd 4d": 86, "Cu 3d": 3, "In 5p": 2, "In 5s": 1, "the rest": 8}, "states_at_the_fermi_level_per_eV_per_atom_of_its_element": {"Pd 4d": 1.02, "Cu 3d": 0.15, "In 5s": 0.13, "In 5p": 0.18}}, "ground_state": {"method": "r²SCAN", "program": "our DFT code", "energy_above_hull_meV_per_atom": 22, "magnetic_order": "none"}, "notes_on_the_results": {"notes": ["Within 1.5 eV of the Fermi level the density of states, per eV and atom and averaged over about 0.1 eV, is highest (2.40) at −0.75 eV. Within 1.5 eV of the Fermi level it is lowest (0.18) at the upper end of that range."]}, "run_times": {"this_property": ["Our DFT code, r²SCAN single point with density of states (12 atoms, 243 k-points, 1,734-point k-mesh for the density of states): 44 s on 16 vCPUs (Intel Xeon)."]}}